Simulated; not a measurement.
{"formula": "Na5US5", "space_group": "C2/m", "property": "effective masses", "method": {"name": "r²SCAN without spin–orbit coupling or phonons, as the bare bands' conductivity masses, averaged over each edge's carriers at 300 K", "program": "The DFT code and BoltzTraP2 26.3.1"}, "notes": ["A carrier's mass is the harmonic mean over directions.", "The distance to the next band is the least at one k-point, among the states within 0.1 eV of the edge.", "The masses are averaged over magnetic domains.", "The moments are held in their order, which a real crystal may have lost at 300 K. Another order, even of nearly the same energy, can halve or double a heavy mass.", "Values are capped at 50 mₑ. A heavier mass is only rough, and the interpolation's noise can make it far too light.", "In reality an actinide's 5f bands are much changed by spin–orbit coupling and by correlation, which are left out, so the figures for any edge that is made of them are only a rough guide.", "The remaining notes are on the crystal's structure and ground state.", "A partly filled 5f shell has several states in r²SCAN, and a calculation can end in one that is up to 0.1 eV per atom above the lowest, with another gap and another ranking of the magnetic orders.", "The ground state's moments on uranium are the spins alone, without the orbital moments that spin–orbit coupling brings. The real moments on uranium, and their order, may be quite different, or they may vanish.", "r²SCAN puts the filled 5f levels of uranium too high and the empty ones too low, so the real gap may be much wider than r²SCAN's.", "With spin–orbit coupling a gap in r²SCAN is usually too narrow, so it needn't be nearer the real one than the gap without.", "r²SCAN can choose the wrong magnetic order, or give one to a crystal that really has none."], "caution": "Some of these results are doubtful; see the notes after them.", "values": {"electron_mass_mₑ": 9.2, "electron_masses_by_direction_mₑ": {"along b": 3.6, "at 24° from [101]": 27, "at 6° from [10−1]": "over 50"}, "electron_density_of_states_mass_mₑ": 8.9, "effective_density_of_conduction_states_at_300_K_per_cm3": 6.7e+20, "distance_to_the_next_conduction_band_of_its_spin_eV": 0.05, "hole_mass_mₑ": "over 50", "hole_masses_by_direction_mₑ": {"along a": "over 50", "along b": "over 50", "normal to the ab plane": "over 50"}, "hole_density_of_states_mass_mₑ": 27, "effective_density_of_valence_states_at_300_K_per_cm3": 3.5e+21, "distance_to_the_next_valence_band_of_its_spin_eV": 0.37}, "structure": {"cell": {"a": 13.132, "b": 5.465, "c": 7.865, "beta": 108.4}, "sites": [["Na", "2a", 0, 0, 0], ["Na", "4i", 0.3061, 0, 0.1747], ["Na", "4i", 0.3177, 0, 0.6403], ["U", "2c", 0, 0, 0.5], ["S", "2d", 0, 0.5, 0.5], ["S", "4i", 0.142, 0, 0.3324], ["S", "4i", 0.1525, 0, 0.8107]], "relaxed_in": "r²SCAN", "starting_structure": "a calculated one from the Open Quantum Materials Database"}, "ground_state": {"method": "r²SCAN", "program": "dft", "energy_above_hull_meV_per_atom": 11, "magnetic_order": "antiferromagnetic"}, "notes_on_the_results": {"notes": ["Electrons: 3.62 mₑ along b, 26.9 at 24° from [101] and 73 at 6° from [10−1], with a harmonic mean of 9.18. Their density-of-states mass, with all bands and valleys, is 8.90 mₑ. At the edge's own wavevector, the next band of its spin lies 0.25 eV higher. Among the states within 0.1 eV of the edge, that vertical distance falls to about 0.05 eV.", "Holes: 7000 mₑ along a, 34000 along b and over 100000 normal to the ab plane, with a harmonic mean of 17000. Their density-of-states mass, with all bands and valleys, is 27.1 mₑ. At the edge's own wavevector, the next band of its spin lies 0.48 eV lower. Among the states within 0.1 eV of the edge, that vertical distance falls to about 0.37 eV.", "The gap of these bands, 1.40 eV, is well under HSE06's, 2.67, so their edges may be other states than the real ones, or have other shapes.", "The magnetic cell is twice as large as the crystal's primitive cell. That folds the bands, so the next band can be the same one, brought from another wavevector."], "on_the_method": {"known_error": "We have no test on magnets or on bands as narrow as its electrons' and holes', whose masses depend strongly on the functional, and whose real carriers often hop as small polarons."}}, "run_times": {"this_property": ["r²SCAN single point with band energies, 5 runs (22 atoms, 90 k-points, spin-polarised): from 32 s (bands at 61 k-points) to 1.8 min (bands at 320 k-points) on 16 vCPUs (AMD EPYC), summing to 6.3 min.", "BoltzTraP2, band interpolation and Boltzmann transport (22 atoms, 18 bands, 332 irreducible k-points): 7 s on 4 vCPUs (Intel Xeon).", "Together these used 1.7 vCPU-hours."]}}